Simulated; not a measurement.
{"formula": "CrI3", "space_group": "R-3", "property": "electric field gradients and quadrupole couplings", "method": {"name": "r²SCAN+U+rVV10 (U = 1 eV on Cr)", "program": "dft", "known_error": "In our tests on 74 crystals, none a known magnet or with a U, 83 quadrupole couplings lay typically 10% from the measured ones, but small ones can be far off, and in four salts with nearly degenerate d orbitals Fe's Mössbauer splittings were mostly 1.6 to 3 times too large."}, "notes": ["The gradients are for atoms at rest. Vzz is the tensor's principal value of largest size. A coupling is the size of eQVzz/h, for the isotope's tabulated quadrupole moment Q (Stone, IAEA, INDC(NDS)-0833, 2021).", "Spin–orbit coupling is left out, which can move the gradients at and beside I. In our tests it moved some heavy elements' by next to nothing, and Bi's in Bi₂Se₃ by over half.", "The gradients are those of the magnetic state, whose order, uneven filling of the orbitals or slight distortion can give a site a gradient or an asymmetry that the structure's symmetry forbids. Where it makes a site's atoms differ, the largest is given. An NQR line leaves out the hyperfine field of that order, which would split it.", "The remaining notes are on the crystal's structure and ground state.", "In our tests on five chlorides and bromides, the gap in r²SCAN with a U was up to 1.5 eV too narrow.", "With spin–orbit coupling a gap in r²SCAN+U+rVV10 is usually too narrow, so it needn't be nearer the real one than the gap without.", "r²SCAN+U+rVV10 can choose the wrong magnetic order, or give one to a crystal that really has none."], "structure": {"cell": {"a": 6.914, "c": 19.917}, "sites": [["Cr", "6c", 0, 0, 0.1663], ["I", "18f", 0.0014, 0.3518, 0.4212]], "relaxed_in": "r²SCAN+U+rVV10 (U = 1 eV on Cr)", "starting_structure": "a calculated one from the Open Quantum Materials Database"}, "values": {"sites": {"Cr": {"Vzz_1e21_V_per_m2": 0.191, "asymmetry": 0.0, "isotope": "53Cr", "quadrupole_coupling_size_MHz": 0.693, "highest_NQR_line_MHz": 0.346}, "I": {"Vzz_1e21_V_per_m2": -42.1, "asymmetry": 0.26, "Vzz_axis": "at 90° to its shortest bond (to Cr)", "isotope": "127I", "quadrupole_coupling_size_MHz": 700, "highest_NQR_line_MHz": 207}}}, "ground_state": {"method": "r²SCAN+U+rVV10", "program": "dft", "energy_above_hull_meV_per_atom": 0, "magnetic_order": "ferromagnetic"}, "notes_on_the_results": {"notes": ["By Löwdin's projections, I's p orbital along the axis of Vzz holds 1.93 electrons, and the two across it 1.66 each on average. These counts move charge from anions to cations, so they compare only between sites with like neighbours, and to about 0.03 electron. In our tests such counts followed large changes of a gradient, but not always those of about 10%."]}, "run_times": {"this_property": ["r²SCAN+U+rVV10 single point with electric field gradients (8 atoms, 196 k-points, spin-polarised): 24 s on 16 vCPUs (AMD EPYC).", "r²SCAN+U+rVV10 single point (8 atoms, 196 k-points, spin-polarised): 35 s on 16 vCPUs (AMD EPYC).", "Together these used 16 vCPU-minutes."]}}